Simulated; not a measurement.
{"fragment": "SiH4", "formula": "SiH4", "covered_by": "Br*, 7 in the cell, or 6.3 a nm²", "face": "Mo(321)", "about": "Part of a network of reactions for the thermal atomic layer deposition of Mo on itself. The slab was cut from the crystal at rev-vdW-DF2's lattice (a = 3.149 Å), and is 8.2 Å thick, with its lowest 45% of atoms held. It has narrow (110) terraces, between close-packed steps. In rev-vdW-DF2's tests of this slab with Cl, CO and an adatom, a finer k-mesh than the energies' moved an energy of adsorption by up to 0.02 eV (0.9%), a wider cell (where the site was the same) by 0.010 eV (0.5%), and more held layers by 0.007 eV (0.4%), where the percentages are of those energies' mean size.", "method": "Plane-wave PAW DFT in our DFT code. rev-vdW-DF2 made the structures and vibrations, from starts that learned potentials proposed, and r²SCAN+rVV10, optB88-vdW and RPBE are single points on those structures. optB88-vdW is close kin to rev-vdW-DF2, so their agreement shows little. RPBE has no dispersion, so it binds large fragments too weakly, to the slab and to each other. A star marks what is adsorbed. Energies are electronic, with no zero-point energy unless they say so. PET-MAD ran with D3 dispersion. The slab is Mo66, with its lowest 30 atoms held, in a cell of 1.11 nm² by 25 Å, with a dipole correction. Its k-mesh is 2×2 shifted for structures and 3×3 for energies, which are extrapolated from a Gaussian smearing of 0.2 eV. Each energy had a search for lower electronic states. rev-vdW-DF2's also tested for a magnet, and the other methods have spin only where it found one. In a bond or a structure the slab's atoms are marked (s) and the layer's (l), and z is from the slab's highest atom under the layer alone. Atoms count as bonded within 1.22 times the sum of their covalent radii plus 0.1 Å, and hollows of different stacking aren't told apart. Wavenumbers are with the slab held still, so by the reduced mass the stretch of a bond to one of its atoms is too low, by up to about half where that atom is much the lighter. The layer is held still too, so the stretch of a heavy atom's bond to one of its light atoms can be several times too low. The layer's copies are spectators, and whatever the equation names is added to them. Every structure has that same count, which stay whole on the slab but are arranged anew, and its energy is taken against the layer alone, as its own search arranged it, which needn't be the lowest way. What is added can squeeze the spectators into the rest of a small cell, which can cost more than on a wide face at this coverage. Only a metal atom that is added, bare or in a complex, may bond to spectators, and not if one of its ligands is their like. Any other bond to one counts as another species, and so as another step. Whether such a layer would form, or last at a process's temperature, isn't tested here.", "the_layer_alone_in_rev-vdW-DF2": {"copies_by_their_bonds": {"Br to 3 Mo": 4, "Br to 2 Mo": 3}}, "known_errors": ["Against 9 binding energies of H, O and small molecules on Ru, Rh and Ir, derived from measurements, the mean absolute error was 0.33 eV (29% of the mean size) in rev-vdW-DF2, 0.49 (43%) in r²SCAN+rVV10, 0.33 (29%) in optB88-vdW and 0.29 (25%) in RPBE. In rev-vdW-DF2, all of them were too strong. RPBE's error is mostly that of NH₃ and two alkanes, which it binds too weakly or not at all. In rev-vdW-DF2, 7 differences between them of over 0.2 eV (0.61 on average) were 25% off, and 100% had the right sign. So rev-vdW-DF2 missed our pass mark (0.2 eV and 25%, with differences under 50% off and 85% right in sign). Trends between faces are barely tested. No measured case had a halogen, a precursor or a large ligand, or was on Mo or a compound.", "That check is of clean faces. Among spectators only two values were checked, water's binding among O on Ru and CO's barrier to burning among O on Rh (with 0.44 of a layer, against the measured 0.5), and the mean absolute error was 0.18 eV (20% of the mean size) in rev-vdW-DF2, 0.33 (37%) in r²SCAN+rVV10, 0.18 (21%) in optB88-vdW and 0.27 (30%) in RPBE. These are too few for a pass.", "A lower arrangement may exist. A fragment that is no step's reactant has seldom had such a start.", "Of 161 random states and tops on covered faces, a search twice as long from another seed found one lower by over 0.1 eV for 29 (18%), by 1.12 eV at most, and only a higher one for 25. It found one for 1 of the 2 that had none.", "In 14 random cases with no spin in the narrower cells, VASP's r²SCAN+rVV10 gave the saddles' heights over their two ends within 0.008 eV of this program's on average (1.0% of their mean size), and 0.04 eV at worst."], "search": "The learned potential PET-MAD relaxed 56 starts, and then 32 changes to the lowest. The starts brought the free molecule down onto the layer or into a hole in it, or took its poses from the clean face, so a lower form may lie behind a barrier. Some were set aside, as it broke up (30 starts). Another learned potential relaxed the lowest again. DFT relaxed 6 of the proposed structures.", "reaction": "SiH4(g) → SiH4*", "its_energy_eV": {"covered": {"rev-vdW-DF2": -0.81, "r²SCAN+rVV10": -1.03, "optB88-vdW": -0.57, "RPBE": 0.19, "range": "1.22 eV, 188% of their mean size (0.46 eV without RPBE)", "signs": "differ, but only by RPBE's"}}, "entrance": "PET-MAD pressed the molecule through the layer onto the slab and lifted it off in several ways, and DFT relaxed only the highest point of the lowest one or two, with the height of its centre held and springs that keep its bonds from stretching far, which can raise it. A point whose layer then moved by over 0.8 Å is passed over, so the easiest way in may be lower. It lay 4.7 Å from the slab, and at -0.15 eV against the free molecule in rev-vdW-DF2. So no clear barrier over the gas was seen, but the potential may hide one further in.", "in_rev-vdW-DF2": {"bonded": "Si to 4 Mo; H to 1 Mo (×3)", "bonds_to_the_slab_Å": {"Si1–Mo(s)": [2.47, 2.58, 2.77, 3.0], "H2–Mo(s)": [1.9], "H3–Mo(s)": [1.82], "H5–Mo(s)": [1.84]}, "own_bonds_Å": {"Si1–H2": 1.61, "Si1–H3": 1.74, "Si1–H4": 1.49, "Si1–H5": 1.73}, "bader_charge_e": -0.52, "bader_charges_e": {"Si1": 1.64, "H2": -0.56, "H3": -0.48, "H4": -0.61, "H5": -0.51}, "work_function_eV": {"the_layer_alone": 4.72, "with_it": 4.73}, "wavenumbers_cm-1": "188 213 315 407 535 563 631 708 983 1060 1243 1478 1547 1587 2146", "to_the_nearest_spectators_Å": ["H2–Br(l) 2.61", "Si1–Br(l) 3.46", "H3–Br(l) 3.54"], "structure_Å": "Si1 0.00 0.00 1.39; H2 -0.27 1.53 1.81; H3 -1.61 -0.28 0.79; H4 -0.28 -0.65 2.70; H5 1.71 0.01 1.66; Mo(s) -1.00 0.14 -0.87; Mo(s) 1.02 -1.74 -0.83; Mo(s) 2.07 0.57 -0.05; Mo(s) -0.14 2.48 0.17; Br(l) -1.30 3.87 2.33; Br(l) 0.11 -3.44 1.07; Br(l) -4.66 -1.49 2.13"}, "notes": ["On the clean face it relaxed to SiH2* + 2 H*."], "doubts": ["Some of these results are doubtful; see the notes after them."], "notes_on_the_results": {"doubts": ["In rev-vdW-DF2 2 of 6 starts of SiH4* didn't stay as they were. The lowest of those became SiH3* + H*, 0.13 eV below the given state, which may be short-lived.", "On PET-MAD 30 of 56 starts of SiH4* broke up, so it may split where it reaches the slab, as most of those starts put it in a ready hole in the layer. Its state is only the lowest that stayed whole."]}, "run_times": ["a search for a fragment's layers with the learned potential PET-MAD (80 atoms): 1,200 s on 16 vCPUs (AMD EPYC).", "anneals by molecular dynamics, and relaxations with a learned potential, and not DFT (73 atoms): 96 s on one shared H100.", "relaxations with a learned potential, and not DFT, 2 runs (73 to 78 atoms): 1 to 2 s each on one shared H100.", "rev-vdW-DF2 relaxation of a slab in our DFT code, 11 runs (73 to 78 atoms): 66 to 194 s each on 16 vCPUs (AMD EPYC, Intel Xeon).", "rev-vdW-DF2 single point on a slab in our DFT code, with a search for lower electronic states, 6 runs (73 to 78 atoms): 27 to 1,368 s each on 16 vCPUs (AMD EPYC, Intel Xeon).", "a search for a fragment's poses with the learned potential PET-MAD (71 atoms): 229 s on 16 vCPUs (AMD EPYC).", "a search for a fragment's poses among spectators with the learned potential PET-MAD (78 atoms): 557 s on 16 vCPUs (Intel Xeon).", "r²SCAN+rVV10 single point on a slab in our DFT code, with a search for lower electronic states, 4 runs (73 to 78 atoms): 149 to 345 s each on 16 vCPUs (AMD EPYC, Intel Xeon).", "optB88-vdW single point on a slab in our DFT code, with a search for lower electronic states, 4 runs (73 to 78 atoms): 48 to 98 s each on 16 vCPUs (AMD EPYC, Intel Xeon).", "RPBE single point on a slab in our DFT code, with a search for lower electronic states, 4 runs (73 to 78 atoms): 43 to 59 s each on 16 vCPUs (AMD EPYC).", "rev-vdW-DF2 force constants of an adsorbate by finite differences in our DFT code (78 atoms): 398 s on 16 vCPUs (AMD EPYC).", "rev-vdW-DF2 relaxation with a molecule's height held in our DFT code, with the learned potential PET-MAD choosing the steps, 2 runs (78 atoms): 77 to 160 s each on 16 vCPUs (AMD EPYC)."]}